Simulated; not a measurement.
{"formula": "Rb2PbNp2Se6", "space_group": "C2/m", "property": "band gap", "method": {"name": "HSE06, without phonons or spin–orbit coupling", "program": "dft", "known_error": "We have no test on such magnets, and in our tests on four magnetic dioxides of actinides HSE06 missed the measured gap by 0.3 eV on average."}, "notes": ["Whether the gap is direct is judged in the zone of the magnetic cell, which is twice as large as the crystal's primitive cell and folds its bands.", "Spin–orbit coupling, which is left out, splits a partly filled f shell, and may change this gap markedly.", "The remaining notes are on the crystal's structure and ground state.", "A partly filled 5f shell has several states in r²SCAN, and a calculation can end in one that is up to 0.1 eV per atom above the lowest, with another gap and another ranking of the magnetic orders.", "The ground state's moments on neptunium are the spins alone, without the orbital moments that spin–orbit coupling brings. The real moments on neptunium, and their order, may be quite different, or they may vanish.", "r²SCAN puts the filled 5f levels of neptunium too high and the empty ones too low, so the real gap may be much wider than r²SCAN's.", "r²SCAN+rVV10 can choose the wrong magnetic order, or give one to a crystal that really has none."], "caution": "The crystal's structure or ground state is in some doubt; see the notes after the results.", "values": {"band_gap_eV": 1.85, "gap_type": "indirect", "least_direct_gap_eV": 1.88, "band_gap_with_spin_orbit_eV": null}, "structure": {"cell": {"a": 7.333, "b": 12.798, "c": 8.271, "beta": 105.87}, "sites": [["Rb", "4g", 0, 0.1573, 0], ["Pb", "2c", 0, 0, 0.5], ["Np", "4h", 0, 0.3341, 0.5], ["Se", "4i", 0.2986, 0, 0.3012], ["Se", "8j", 0.2383, 0.1794, 0.6962]], "relaxed_in": "r²SCAN+rVV10", "starting_structure": "a calculated one from the Alexandria database"}, "ground_state": {"method": "r²SCAN+rVV10", "program": "dft", "energy_above_hull_meV_per_atom": 0, "band_gap_eV": 1.0, "band_gap_with_spin_orbit_eV": 0.91, "magnetic_order": "antiferromagnetic"}, "notes_on_the_results": {"notes": ["HSE06 with spin–orbit coupling isn't set up here for magnets. The change that the coupling makes in r²SCAN+rVV10 would leave a gap of 1.76 eV, but what it does to this partly filled shell there needn't hold in HSE06.", "The remaining notes are on the crystal's structure and ground state.", "The ground state's band edges weren't searched for again with spin–orbit coupling, so its gap with that may be too wide."]}, "run_times": {"this_property": ["HSE06 single point with band energies, 2 runs (22 atoms, 12 k-points, bands at 8 k-points, spin-polarised): 20 to 45 min each on 32 vCPUs (Intel Xeon).", "PBEsol+U single point, 2 runs (22 atoms, 4 k-points, spin-polarised): 86 s to 8.2 min each on 4 vCPUs (Intel Xeon).", "PBEsol+U search for the lowest filling of the orbitals (22 atoms, 4 k-points, spin-polarised, light settings): 22 min on 4 vCPUs (Intel Xeon).", "Together these used 37 vCPU-hours."]}}